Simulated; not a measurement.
{"formula": "Ni2PdGa2", "space_group": "P4/mbm", "property": "Bader charges", "method": {"name": "r²SCAN, with Bader's analysis of the density", "program": "our DFT code", "known_error": "In our tests on over 100 crystals, our DFT code's and VASP's mean charges of an element differed by 0.01 e in the median, and by about 0.3 e at most, in perchlorates, where our DFT code's match a calculation with all the electrons."}, "notes": ["A Bader charge is not an oxidation state: in a salt it's usually smaller, and in an alloy it also counts how the atoms share the space.", "Our own script averages the atoms' charges, and gives any maximum of the density on a bond between two like atoms of a non-metal or metalloid to those atoms.", "Electrons between the atoms, as in an electride, count as an atom's unless the density has a maximum there."], "values": {"mean_charges_e": {"Ni": -0.22, "Pd": -0.3, "Ga": 0.37}, "mean_basin_volumes_Å3": {"Ni": 12.0, "Pd": 16.6, "Ga": 11.8}}, "structure": {"cell": {"a": 6.868, "c": 2.72}, "sites": [["Ni", "4g", 0.1394, 0.6394, 0], ["Pd", "2b", 0, 0, 0.5], ["Ga", "4h", 0.3441, 0.8441, 0.5]], "relaxed_in": "r²SCAN", "starting_structure": "a calculated one from the Alexandria database"}, "ground_state": {"method": "r²SCAN", "program": "our DFT code", "energy_above_hull_meV_per_atom": 83, "magnetic_order": "none"}, "run_times": {"this_property": ["Our DFT code, r²SCAN single point with Bader charges (10 atoms, 650 k-points): 36 s on 4 vCPUs (Intel Xeon)."]}}